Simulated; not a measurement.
{"formula": "Ba2Sn2Sb3", "space_group": "C2/m", "property": "Mössbauer parameters", "of": {"nucleus": "119Sn"}, "method": {"name": "r²SCAN+rVV10", "program": "dft", "known_error": "In our tests its isomer shifts missed 27 measured ones by 0.12 mm/s on average, and its splittings were typically a quarter off, and too large for tin(II)."}, "notes": ["The parameters are for atoms at rest. Velocities are for the γ ray of 23.87 keV. The splitting has the sign of eQVzz, for the excited level's tabulated quadrupole moment Q of −132 mb (Stone, IAEA, INDC(NDS)-0833, 2021). A site's number counts its element's sites in the structure's order.", "The isomer shift is against CaSnO₃ or SnO₂, from the density at the nucleus by a straight line that is fitted to the measured shifts of 27 sites. How well it ranks similar crystals hasn't been tested.", "Spin–orbit coupling is left out, which can move the gradients at and beside Sn and Sb. In our tests it moved some heavy elements' by next to nothing, and Bi's in Bi₂Se₃ by over half.", "Where the asymmetry is near 1, the signs and Vzz's axis say little."], "caution": "The crystal's structure or ground state is in some doubt; see the notes after the results.", "structure": {"cell": {"a": 16.703, "b": 5.176, "c": 13.815, "beta": 123.52}, "sites": [["Ba", "4i", 0.0893, 0, 0.3516], ["Ba", "4i", 0.1461, 0, 0.0562], ["Sn", "4i", 0.259, 0, 0.6879], ["Sn", "4i", 0.4168, 0, 0.2953], ["Sb", "4i", 0.1744, 0, 0.8254], ["Sb", "4i", 0.3292, 0, 0.4279], ["Sb", "4i", 0.4672, 0, 0.8708]], "relaxed_in": "r²SCAN+rVV10", "starting_structure": "a calculated one from the Alexandria database"}, "values": {"sites": {"Sn1": {"isomer_shift_mm_per_s": 2.51, "quadrupole_splitting_mm_per_s": 0.28, "Vzz_1e21_V_per_m2": -3.08, "asymmetry": 0.81, "Vzz_axis": "at 58° to its shortest bond (to Sb)"}, "Sn2": {"isomer_shift_mm_per_s": 2.76, "quadrupole_splitting_mm_per_s": 1.21, "Vzz_1e21_V_per_m2": -14.5, "asymmetry": 0.1, "Vzz_axis": "at 58° to its shortest bond (to Sb)"}}, "mean_isomer_shift_mm_per_s": 2.63}, "ground_state": {"method": "r²SCAN+rVV10", "program": "dft", "energy_above_hull_meV_per_atom": 55, "magnetic_order": "none"}, "notes_on_the_results": {"notes": ["By Löwdin's projections, Sn1's valence shell holds 1.54 s and 2.40 p electrons, of which the p orbital along the axis of Vzz holds 0.82 electrons, and the two across it 0.79 each on average; Sn2's valence shell holds 1.62 s and 2.35 p electrons, of which the p orbital along the axis of Vzz holds 0.92 electrons, and the two across it 0.71 each on average. These counts move charge from anions to cations, so they compare only between sites with like neighbours, and to about 0.03 electron. In our tests such counts followed large changes of a gradient, but not always those of about 10%. In a few test crystals an s electron was worth about +3.6 mm/s of shift, and a p electron −0.4.", "The remaining notes are on the crystal's structure and ground state.", "Started from a learned potential's guess instead, DFT relaxes the crystal into another form, with space group C2/m and 35.78 Å³ per atom, which is 6 meV per atom lower.", "Another structure of this formula, one from Alexandria in space group C2/m too, with much the same sites, lies 5 meV per atom below the crystal."]}, "run_times": {"this_property": ["r²SCAN+rVV10 single point with electric field gradients, 2 runs (14 atoms): 22 s (180 k-points) and 28 s (384 k-points) on 16 vCPUs (AMD EPYC).", "r²SCAN+rVV10 single point (14 atoms, 180 k-points): 31 s on 16 vCPUs (AMD EPYC).", "Together these used 22 vCPU-minutes."]}}